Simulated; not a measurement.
{"formula": "ZrSe2", "space_group": "P-3m1", "property": "the gap and the moments in a hybrid functional", "method": {"name": "a hybrid functional, starting from the crystal as relaxed in r²SCAN+rVV10", "program": "dft", "settings": {"hybrid": "PBE0"}, "run_in": "PBE0", "as_run": ["The DFT code calculated the crystal as relaxed in r²SCAN+rVV10, with no atom moved, in PBE0, which has 25% exact exchange at every range, with the rest of exchange and correlation from PBE."], "in_general": "Bands and any moments are made self-consistent in the hybrid from the ground state's magnetic order, with atoms held and without spin–orbit coupling. The less a crystal screens, the more exact exchange it needs. In our tests against 125 nonmagnetic solids' measured gaps, HSE06 was mostly nearer where PBE0 gave under 5 eV, which averaged 0.5 too wide. PBE0 was nearer above. Beyond 6.5 eV both fell short. The DFT code gives the levels and the moments, and our own scripts find the band edges among them."}, "notes": ["The DFT code calculated the crystal as relaxed in r²SCAN+rVV10, with no atom moved, in PBE0, which has 25% exact exchange at every range, with the rest of exchange and correlation from PBE."], "values": {"band_gap_by_PBE0_in_eV": 1.6}, "structure": {"cell": {"a": 3.788, "c": 6.183}, "sites": [["Zr", "1a", 0, 0, 0], ["Se", "2d", "1/3", "2/3", 0.2537]], "relaxed_in": "r²SCAN+rVV10", "starting_structure": "a calculated one from the Materials Project"}, "notes_on_the_results": {"notes": ["Band gap (PBE0): 1.60 eV, indirect, from Γ to L. The least direct gap is 2.45 eV, at Γ. r²SCAN+rVV10's own gap is 0.59 eV, and its least direct gap is 1.34 eV."]}, "run_times": {"this_calculation": ["PBE0 single point (3 atoms, 240 k-points): 9 s on 16 vCPUs (AMD EPYC).", "PBE0 single point with band energies (3 atoms, 240 k-points, bands at 4 k-points): 21 s on 16 vCPUs (AMD EPYC).", "Together these used 8.0 vCPU-minutes."]}}